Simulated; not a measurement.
{"material": "amorphous Fe₆₇Nb₂₀B₁₃", "nominal_atomic_percent": {"B": 13.0, "Fe": 67.0, "Nb": 20.0}, "how_its_cells_were_made": "The learned potential PET-OMat-S 1.0 cooled 4 melts of about 100 atoms (starting temperature 3000 to 3200 K) at 82 to 87 K/ps, with its pressure corrected to DFT's, to 45% of their starting temperature, and then to 300 K in a few ps. VASP, in r²SCAN at one k-point, with collinear spin from a ferromagnetic start, then relaxed each glass's atoms and volume at 0 K. So fast a quench leaves more disorder than a real glass has, and the composition may really crystallise or unmix.", "cell": "Number 1 of 4. One cell's values scatter about the glass's.", "atoms_in_the_cell": {"B": 13, "Fe": 65, "Nb": 19}, "structure": {"method": "A learned potential's quench, relaxed in r²SCAN by VASP.", "cubic_cell_side_angstrom": 10.578, "positions_angstrom": {"B": [[2.55, 8.82, 2.72], [7.73, 9.11, 1.95], [8.04, 1.54, 9.51], [5.54, 3.33, 2.66], [2.42, 4.03, 1.17], [0.83, 7.29, 8.21], [2.44, 7.62, 1.46], [1.4, 1.16, 2.16], [10.29, 6.41, 0.63], [7.29, 6.96, 6.38], [5.34, 1.95, 6.25], [9.43, 1.72, 5.11], [3.16, 8.11, 10.38]], "Fe": [[6.75, 8.65, 5.01], [10.32, 10.53, 5.28], [0.23, 9.04, 7.14], [4.44, 8.37, 3.85], [5.96, 6.4, 4.83], [4.4, 2.34, 9.75], [1.23, 1.52, 4.23], [7.59, 4.94, 5.94], [7.82, 0.36, 4.82], [5.41, 1.55, 4.02], [9.37, 7.75, 9.34], [3.43, 5.75, 5.63], [9.88, 5.37, 2.41], [2.14, 3.93, 4.82], [9.12, 3.21, 1.65], [0.76, 9.97, 2.99], [10.35, 5.55, 9.08], [2.44, 7.07, 3.83], [6.2, 0.7, 9.74], [9.24, 3.97, 7.29], [6.47, 7.6, 2.69], [8.64, 9.03, 6.32], [7.41, 2.35, 3.19], [0.63, 5.84, 4.43], [6.09, 6.11, 0.64], [0.69, 2.98, 8.62], [4.45, 3.97, 0.93], [4.96, 7.35, 9.38], [9.78, 1.21, 2.98], [0.39, 7.72, 2.34], [9.7, 9.31, 0.89], [8.49, 10.05, 9.18], [9.56, 6.65, 6.87], [0.37, 9.77, 9.31], [5.19, 1.45, 1.47], [5.45, 5.54, 7.16], [0.79, 3.23, 2.45], [1.18, 7.44, 10.28], [1.67, 0.66, 6.97], [1.94, 9.76, 0.81], [6.94, 0.3, 7.2], [7.24, 8.16, 7.98], [2.97, 6.33, 8.39], [8.58, 5.31, 0.31], [3.43, 0.15, 2.81], [1.81, 7.36, 6.34], [4.94, 4.77, 9.31], [9.04, 3.34, 9.55], [8.94, 9.3, 3.49], [1.57, 5.7, 1.88], [5.4, 9.53, 8.34], [2.46, 4.26, 9.67], [0.41, 4.2, 0.32], [0.66, 2.58, 6.21], [0.13, 8.17, 4.83], [3.46, 6.1, 0.36], [7.49, 2.54, 5.64], [4.14, 10.32, 10.49], [6.06, 10.06, 2.91], [4.4, 8.31, 1.47], [2.56, 2.0, 0.69], [8.53, 7.24, 1.57], [3.32, 1.7, 5.42], [2.19, 1.1, 9.23], [4.32, 0.96, 7.84]], "Nb": [[10.48, 1.31, 0.16], [2.3, 9.54, 5.09], [4.6, 7.78, 6.6], [7.88, 0.67, 1.22], [6.74, 8.69, 0.04], [4.36, 5.7, 2.85], [2.71, 9.15, 8.36], [7.23, 4.97, 2.77], [5.31, 3.9, 4.99], [6.79, 3.32, 0.29], [9.61, 3.92, 4.58], [3.3, 2.78, 3.0], [8.63, 6.87, 4.33], [1.13, 5.03, 6.98], [6.58, 2.9, 7.97], [4.95, 10.3, 5.57], [7.48, 5.69, 8.7], [9.43, 1.23, 7.53], [3.52, 3.37, 7.35]]}}, "density": {"method": "The volume that VASP's r²SCAN gave after the learned potential's quench.", "known_error": "Against 31 measured amorphous metals it was 3% high on average, and its root-mean-square error in a change was 9%.", "g_per_cm3": 7.77}}